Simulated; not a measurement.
{"formula": "Sr8Cu3In4N5", "space_group": "Immm", "property": "vacancy", "of": {"defect": "In vacancy", "site": ["In", "4g", 0, 0.35, 0], "charge": 0}, "method": {"name": "r²SCAN supercell, relaxed in a fixed cell", "program": "dft", "known_error": "In 25 pure metals the vacancy's energy was 0.3 eV from the measured one on average and up to 1.1 eV off; no alloy or metallic compound was checked, and of magnetic compounds only two oxides, whose O vacancies were 0.3 and 0.9 eV too high."}, "notes": ["It is in a supercell of 60 atoms that repeats every 11.5 Å.", "In the compound the chemical potential of In is at most its element's, and wherever it is lower, the vacancy costs less by as much.", "An element's sites are numbered in the order in which the structure lists them."], "values": {"formation_energy_with_its_atom_put_in_its_element_eV": 0.6, "the_same_with_no_atom_moved_eV": 1.03, "element_as": "tetragonal In (space group I4/mmm)", "change_of_net_moment_muB": 0.0}, "structure": {"cell": {"a": 3.819, "b": 12.393, "c": 18.948}, "sites": [["Sr", "8l", 0, 0.3482, 0.4019], ["Sr", "8l", 0, 0.352, 0.2109], ["Cu", "2a", 0, 0, 0], ["Cu", "4i", 0, 0, 0.1924], ["In", "4g", 0, 0.35, 0], ["In", "4i", 0, 0, 0.4177], ["N", "2b", 0, 0.5, 0.5], ["N", "8l", 0, 0.1506, 0.1944]], "relaxed_in": "r²SCAN", "starting_structure": "a measured one from the Crystallography Open Database"}, "ground_state": {"method": "r²SCAN", "program": "dft", "energy_above_hull_meV_per_atom": 0, "magnetic_order": "none"}, "notes_on_the_results": {"notes": ["Of the sites that DFT relaxed, the cheapest is In1.", "Relaxing moves the nearest atoms: 4 In by 0.35 Å inwards; 4 Sr by 0.01 Å inwards. The distances that shorten by 0.4 Å or more, to under 3.6 Å, are 2 In–In from 3.82 to 3.20 Å.", "The vacancy is set against the supercell relaxed without it, which lies 0.02 eV above the undistorted crystal. A learned potential (PET-OMat) gave DFT its first guesses, and found no other low minimum by pushing the atoms around this vacancy. From the undistorted crystal, DFT reached the same energy. Also relaxed: In2, 0.09 eV higher (its largest move is In's 0.45 Å and its shortest new contact is In–In at 3.19 Å)."]}, "run_times": {"this_property": ["The learned potential PET-OMat, relaxations of a supercell with a vacancy (59 atoms, 2 defect positions): 56 s on 16 vCPUs (AMD EPYC).", "r²SCAN relaxation in a fixed cell, 6 runs (16 k-points): from 31 s (59 atoms, 5 steps) to 79 s (59 atoms, 6 steps) on 16 vCPUs, summing to 4.7 min.", "r²SCAN single point, 16 runs: from 25 s (59 atoms, 16 k-points) to 2.8 min (60 atoms, 5×5×5 k-mesh) on 16 vCPUs, summing to 21 min.", "r²SCAN single point (20 atoms, 48 k-points): 19 s on 4 vCPUs (AMD EPYC).", "Together these used 7.0 vCPU-hours.", "Its runs, timed or not, include those on the perfect crystal, but not any shared ones behind its element's energy."]}}